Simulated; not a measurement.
{"formula": "Cs2RbBAs2", "space_group": "C2/c", "property": "relaxed structure and formation energy", "method": {"name": "r²SCAN+rVV10", "program": "dft"}, "notes": ["A learned potential took the relaxation's first steps, and DFT finished it. No distortion of lower symmetry was looked for, except any that an order of spins or orbitals brings, so the crystal may be unstable against one.", "The hull is built from a list of measured and predicted phases of these elements, in the same method. Most of those were relaxed by a learned potential and then loosely by DFT, which in a few left the potential's cell as it was.", "Our list of phases has no other structure of this formula, so none was compared.", "The gap in r²SCAN+rVV10 is typically 20 to 30% too narrow, by our tests."], "structure": {"cell": {"a": 9.725, "b": 9.861, "c": 9.864, "beta": 110.8}, "sites": [["Cs", "8f", 0.1985, 0.052, 0.4824], ["Rb", "4e", 0, 0.648, 0.25], ["B", "4e", 0, 0.2921, 0.25], ["As", "8f", 0.1249, 0.2888, 0.1433]], "relaxed_in": "r²SCAN+rVV10", "before_relaxation": {"source": "a calculated one, made by putting other elements into a structure from the Materials Project or the Crystallography Open Database and relaxing it with the learned potential PET-OMat", "space_group": "C2/c", "cell": {"a": 10.05, "b": 10.122, "c": 9.911, "beta": 110.12}, "sites": [["Cs", "8f", 0.2007, 0.0549, 0.4797], ["Rb", "4e", 0, 0.6477, 0.25], ["B", "4e", 0, 0.2905, 0.25], ["As", "8f", 0.1246, 0.2867, 0.1441]]}}, "values": {"formation_energy_eV_per_atom": -0.528, "energy_above_hull_meV_per_atom": 9, "cohesive_energy_eV_per_atom": 3.0, "band_gap_eV": 1.74, "gap_is_direct": false, "least_direct_gap_eV": 1.84, "density_g_per_cm3": 3.85, "volume_Å3_per_atom": 36.85, "magnetic_order": "none", "dimensions_of_bonding": 3, "is_polar": false, "nearest_neighbours_Å": {"B–As": 1.87, "Cs–B": 3.38, "Rb–B": 3.51}, "neighbours": {"Cs": "2 B at 3.38 and 3.53 Å, 6 As at 3.57 to 4.18 Å, 2 Rb at 3.74 and 4.42 Å and 2 Cs at 4.02 and 4.13 Å", "Rb": "1 B at 3.51 Å, 6 As (2 at 3.68, 2 at 3.69 and 2 at 4.00 Å) and 4 Cs (2 at 3.74 and 2 at 4.42 Å)", "B": "2 As at 1.87 Å (178° apart), 4 Cs (2 at 3.38 and 2 at 3.53 Å) and 1 Rb at 3.51 Å", "As": "1 B at 1.87 Å, 5 Cs at 3.57 to 3.93 Å and 3 Rb (1 at 3.68, 1 at 3.69 and 1 at 4.00 Å)"}, "lowest_mixture_of_other_formulas": [{"formula": "Cs3BAs2", "space_group": "C2/c", "share_of_atoms": 0.667, "formation_energy_eV_per_atom": -0.554, "structure_is_from": "the Materials Project"}, {"formula": "Rb3BAs2", "space_group": "C2/c", "share_of_atoms": 0.333, "formation_energy_eV_per_atom": -0.5, "structure_is_from": "the Materials Project"}], "energy_above_that_mixture_meV_per_atom": 9}, "notes_on_the_results": {"notes": ["The formation energy is relative to bcc Cs, bcc Rb, α-rhombohedral B and grey As.", "No moments survive from a start with parallel spins.", "The band gap is indirect, from a point near k = (0, 0.55, 0) to a point near k = (0.65, 0, −0.38). The least direct gap lies at a point near k = (0.64, 0.02, −0.43). Here k is in the reciprocal axes of the conventional cell."], "on_the_method": {"known_error": "On compounds with a large volume per atom in our tests, it missed measured formation enthalpies by 0.06 eV per atom and volumes by 1.7% on average. Its competing phases and elements may have used any of our builds. Put on one zero, their energies agreed within 0.13 meV per atom in nine of ten, but about one magnetic run in fifty ended in another state."}}, "run_times": {"relaxation_and_ground_state": ["The learned potential PET-MAD, first guess at the structure, which DFT may not use (12 atoms): 15 s on 4 vCPUs (AMD EPYC).", "r²SCAN+rVV10 single point (12 atoms, 24 k-points, spin-polarised): 37 s on 4 vCPUs (Intel Xeon).", "r²SCAN+rVV10 relaxation, 2 runs (12 atoms): 10 s (24 k-points, 6 steps) and 10 s (96 k-points, 2 steps) on 16 vCPUs.", "r²SCAN+rVV10 single point with band energies, 3 runs (12 atoms, 24 k-points): from 7 s (bands at 45 k-points) to 14 s (bands at 35 k-points) on 16 vCPUs, summing to 32 s.", "Together these used 17 vCPU-minutes."]}}